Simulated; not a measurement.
{"formula": "Ba4Zn3Ge5", "space_group": "P-6m2", "property": "relaxed structure and formation energy", "method": {"name": "r²SCAN", "program": "dft", "known_error": "On alloys and other crystals with few anions or none in our tests, it missed measured formation enthalpies by 0.05 eV per atom and volumes by 1.5% on average. Its competing phases and elements may have used any of our builds. Put on one zero, their energies agreed within 0.13 meV per atom in nine of ten, but about one magnetic run in fifty ended in another state."}, "notes": ["A learned potential took the relaxation's first steps, and DFT finished it. No distortion of lower symmetry was looked for, except any that an order of spins or orbitals brings, so the crystal may be unstable against one.", "The hull is built from a list of measured and predicted phases of these elements, in the same method. Most of those were relaxed by a learned potential and then loosely by DFT, which in a few left the potential's cell as it was.", "The states at the Fermi level are averaged over about 0.1 eV.", "A label such as Ba1 counts that element's sites, in the structure's order.", "The formation energy is relative to bcc Ba, hcp Zn and diamond Ge.", "Our list of phases has no other structure of this formula, so none was compared."], "values": {"formation_energy_eV_per_atom": -0.58, "energy_above_hull_meV_per_atom": 33, "cohesive_energy_eV_per_atom": 3.24, "band_gap_eV": 0.0, "states_at_fermi_level_per_eV_per_atom": 0.24, "unenhanced_sommerfeld_coefficient_mJ_per_K2_per_mol_of_atoms": 0.57, "density_g_per_cm3": 5.51, "volume_Å3_per_atom": 27.82, "magnetic_order": "none", "dimensions_of_bonding": 3, "is_polar": false, "nearest_neighbours_Å": {"Ge–Ge": 2.56, "Zn–Ge": 2.56, "Ba–Ge": 3.52, "Ba–Zn": 3.52}, "neighbours": {"Ba1": "6 Ge (3 at 3.52 and 3 at 3.54 Å) and 6 Zn (3 at 3.54 and 3 at 3.55 Å)", "Ba2": "3 Zn at 3.52 Å and 9 Ge (3 at 3.55 and 6 at 3.57 Å)", "Zn1 and Zn2": "3 Ge at 2.56 Å and 6 Ba at 3.52 to 3.55 Å", "Ge1 and Ge3": "3 Ge at 2.56 Å and 6 Ba at 3.57 Å", "Ge2 and Ge4": "3 Zn at 2.56 Å and 6 Ba at 3.52 to 3.55 Å"}, "lowest_mixture_of_other_formulas": [{"formula": "Ba3Zn2Ge4", "space_group": "C2/m", "share_of_atoms": 0.75, "formation_energy_eV_per_atom": -0.62, "structure_is_from": "Alexandria"}, {"formula": "BaZnGe", "space_group": "P6_3/mmc", "share_of_atoms": 0.25, "formation_energy_eV_per_atom": -0.596, "structure_is_from": "the Materials Project"}], "energy_above_that_mixture_meV_per_atom": 33}, "structure": {"cell": {"a": 4.429, "c": 19.649}, "sites": [["Ba", "2g", 0, 0, 0.1247], ["Ba", "2g", 0, 0, 0.3729], ["Zn", "1c", "1/3", "2/3", 0], ["Zn", "2i", "2/3", "1/3", 0.2502], ["Ge", "1d", "1/3", "2/3", 0.5], ["Ge", "1e", "2/3", "1/3", 0], ["Ge", "1f", "2/3", "1/3", 0.5], ["Ge", "2h", "1/3", "2/3", 0.2475]], "relaxed_in": "r²SCAN", "before_relaxation": {"source": "a calculated one, made by putting other elements into a structure from the Materials Project or the Crystallography Open Database and relaxing it with the learned potential PET-OMat", "space_group": "P-6m2", "cell": {"a": 4.481, "c": 19.787}, "sites": [["Ba", "2g", 0, 0, 0.1248], ["Ba", "2g", 0, 0, 0.3737], ["Zn", "1c", "1/3", "2/3", 0], ["Zn", "2i", "2/3", "1/3", 0.2503], ["Ge", "1d", "1/3", "2/3", 0.5], ["Ge", "1e", "2/3", "1/3", 0], ["Ge", "1f", "2/3", "1/3", 0.5], ["Ge", "2h", "1/3", "2/3", 0.249]]}}, "notes_on_the_results": {"notes": ["No moments survive from a start with parallel spins.", "Its electrons could fill whole bands, but these overlap the next by at least 0.83 eV."]}, "run_times": {"relaxation_and_ground_state": ["The learned potential PET-MAD, first guess at the structure, which DFT may not use (12 atoms): 12 s on 4 vCPUs (AMD EPYC).", "r²SCAN single point, 4 runs (12 atoms): from 15 s (128 k-points, light settings) to 26 s (363 k-points) on 4 vCPUs (AMD EPYC), summing to 90 s.", "r²SCAN relaxation (12 atoms, 162 k-points, 4 steps): 14 s on 16 vCPUs (AMD EPYC).", "r²SCAN single point with band energies (12 atoms, 162 k-points, bands at 90 k-points): 20 s on 16 vCPUs (AMD EPYC).", "Together these used 16 vCPU-minutes."]}}